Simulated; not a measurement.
{"formula": "Ba4SrPt", "space_group": "Cmcm", "property": "plasma frequency and Fermi velocity", "method": {"name": "r²SCAN", "program": "The DFT code and BoltzTraP2 26.3.1", "known_error": "In our tests on 28 metals, its plasma frequencies missed the measured ones by 13% in the median and were mostly too high, most of all in the magnets Fe and FeSn, at 1.7 and 2.6 times the measured."}, "notes": ["BoltzTraP2 interpolated the bands from 428 irreducible k-points. The sums over the Fermi surface are at 300 K, without spin–orbit coupling. The plasma frequency is Drude's, unscreened. All electrons are taken to have one mean free path λ, which isn't calculated. Correlations that make electrons heavier are left out.", "These are the figures of the magnetic order that is given, and can change much with that order.", "The remaining notes are on the crystal's structure and ground state.", "r²SCAN can give a metal moments that are too large, or that the real one lacks, and can choose the wrong order."], "caution": "The crystal's structure or ground state is in some doubt; see the notes after the results.", "structure": {"cell": {"a": 6.557, "b": 22.405, "c": 8.961}, "sites": [["Ba", "4a", 0, 0, 0], ["Ba", "4c", 0, 0.3992, 0.25], ["Ba", "8f", 0, 0.1941, 0.5087], ["Sr", "4c", 0, 0.6121, 0.25], ["Pt", "4c", 0, 0.9023, 0.25]], "relaxed_in": "r²SCAN", "starting_structure": "a calculated one from the Alexandria database"}, "values": {"plasma_frequency_eV": 1.79, "rms_fermi_velocity_1e5_m_per_s": 3.11, "resistivity_times_mean_free_path_1e-16_ohm_m2": 50.1, "lowest_plasma_frequency_eV": 1.17, "highest_plasma_frequency_eV": 2.09, "resistivity_times_mean_free_path_along_best_axis_1e-16_ohm_m2": 39.0, "resistivity_times_mean_free_path_along_worst_axis_1e-16_ohm_m2": 109, "spin_polarisation_of_current_percent": 13}, "ground_state": {"method": "r²SCAN", "program": "dft", "energy_above_hull_meV_per_atom": 35, "magnetic_order": "ferromagnetic", "kind_of_order_is_decided_in_this_method": false}, "notes_on_the_results": {"notes": ["The plasma frequency is 2.09 eV along a, 1.97 along c and 1.17 along b, with a root mean square of 1.79.", "The resistivity times λ is 39.0 × 10⁻¹⁶ Ω m² along a, 39.9 along c and 109 along b, with a harmonic mean of 50.1.", "The mean plasma frequency is 1.35 eV for the majority spin and 1.18 eV for the minority spin, which add in squares. In these sums the two spins have 0.36 and 0.34 states per eV and atom, with root-mean-square velocities of 3.25 and 2.95 × 10⁵ m/s. With one relaxation time, the current's spin polarisation is 13%, in favour of the majority spin.", "The remaining notes are on the crystal's structure and ground state.", "The magnetic order is undecided, since no order with opposed spins was tried."]}, "run_times": {"this_property": ["r²SCAN single point with band energies, 7 runs (12 atoms, 160 k-points, spin-polarised): from 64 s (bands at 70 k-points) to 5.9 min (bands at 320 k-points) on 16 vCPUs, summing to 24 min.", "BoltzTraP2, band interpolation and Boltzmann transport, 4 runs (12 atoms): from 2 s (17 bands, 70 irreducible k-points) to 4 s (18 bands, 428 irreducible k-points) on 4 vCPUs (AMD EPYC), summing to 13 s.", "Together these used 6.3 vCPU-hours."]}}